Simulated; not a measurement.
{"material": "amorphous Ge₀.₈Si₀.₂O₂ on GaN", "family": "amorphous insulators on GaN and silicon carbide", "design": {"channel": "GaN", "host": "Ge", "guest": "Si", "share": 0.2, "nitrogen": 0}, "what": "one cell of amorphous Ge₀.₈Si₀.₂O₂", "formula": "Ge32O80Si8", "method": "Quenched from the melt with the learned potential PET-MAD, which also gave the vibrations, and relaxed with its cell in r²SCAN (our DFT code). The gap with vibrations is from one snapshot, so its difference from the gap at rest is noisy. A gap is at Γ. It passes over one filled level for every 20 anions, and up to as many empty ones that are spread over fewer than ten atoms. The optical permittivity is from r²SCAN in VASP.", "check_against_measurements": {"summary": "Barriers for holes were compared with 18 photoemission values from three groups, mostly of simple oxides on GaN. A change of insulator within one group's values was 0.63 eV off, against 1.03 eV for predicting no change, but among the metal oxides alone it was hardly better than predicting no change. Barriers for electrons failed the same check (1.6 eV off, no better than no change), and oxynitrides, the interface's own dipole and the other properties are unchecked.", "properties": {"barrier for holes": {"bar": "missed, with an error in a change of 0.63 eV, where 0.5 was allowed and predicting no change gives 1.03", "least_change_taken_as_resolved": "0.65 eV"}}, "failed": {"barrier for electrons": "an error in a change of 1.63 eV, against a bar of 0.50 and 1.60 for predicting no change"}}, "known_limit": "Against 12 measured cases on GaN and SiC, ten of this method's conduction edges were within about 0.8 eV, as often high as low. MgO's was about 3 eV too low, and that of an oxide of Al and Ti 1.5 eV too high. So a change in the barrier for electrons between insulators was no better than predicting none.", "caveats": ["By our own rule, a cell is partly crystallised if its cations' strongest Bragg peak is over half a perfect crystal's. Glassy ones have 0.15 to 0.4 of it, and some lie between.", "The hybrid's gaps of these glasses can miss those of real films by about 2 eV either way. Silica's is 9.9 eV against a measured 8.9 (Afanas'ev and Stesmans, 2000), and MgO's barriers on GaN are 2.3 eV for holes and 0.1 for electrons, against a measured 1.2 and 2.8 (Supardan and colleagues, 2019)."], "quench_ps": 14.1, "partly_crystallised": false, "density_g_cm3": 3.212, "optical_permittivity_zz": 2.41, "gap_ev": {"r2scan": 3.934, "hse06": 5.143, "dielectric_dependent_pbe0": 7.672, "dielectric_dependent_pbe0_with_vibrations": 7.33}, "cations": {"Ge": {"anions_around": 4.031, "median_bond_angstrom": 1.746}, "Si": {"anions_around": 4.0, "median_bond_angstrom": 1.624}}, "largest_force_left_ev_angstrom": 0.057, "structure_from_learned_potential": {"lattice_angstrom": [[12.552, 0.0, 0.0], [0.0, 12.552, 0.0], [0.0, 0.0, 12.552]], "sites_fractional": [["O", 0.9924, 0.5434, 0.1524], ["O", 0.1016, 0.6247, 0.3053], ["O", 0.8704, 0.6369, 0.7974], ["O", 0.4389, 0.4175, 0.4303], ["Ge", 0.4518, 0.4121, 0.9233], ["O", 0.2352, 0.7279, 0.7237], ["Ge", 0.2006, 0.5938, 0.3965], ["O", 0.8443, 0.3671, 0.7517], ["Ge", 0.106, 0.6204, 0.1671], ["O", 0.6164, 0.7359, 0.0939], ["O", 0.4897, 0.3032, 0.8455], ["O", 0.6952, 0.7214, 0.8784], ["Ge", 0.9392, 0.9489, 0.4777], ["O", 0.0623, 0.587, 0.7175], ["Ge", 0.5908, 0.0387, 0.997], ["O", 0.796, 0.8385, 0.2321], ["Ge", 0.8627, 0.2327, 0.7207], ["Ge", 0.4567, 0.1673, 0.8238], ["Ge", 0.3785, 0.9838, 0.4325], ["Ge", 0.2375, 0.8454, 0.7957], ["O", 0.3384, 0.1515, 0.8956], ["O", 0.5942, 0.3652, 0.2009], ["Si", 0.8034, 0.1644, 0.3146], ["Ge", 0.732, 0.3722, 0.2107], ["O", 0.4247, 0.8363, 0.1453], ["Ge", 0.4987, 0.5157, 0.5101], ["O", 0.6869, 0.1337, 0.0266], ["O", 0.6069, 0.9588, 0.2196], ["Ge", 0.4079, 0.7292, 0.4016], ["O", 0.8047, 0.297, 0.9669], ["O", 0.6301, 0.5311, 0.4746], ["Ge", 0.2105, 0.2381, 0.2171], ["O", 0.7, 0.8821, 0.395], ["O", 0.0436, 0.6997, 0.8982], ["O", 0.8257, 0.0195, 0.5106], ["O", 0.3575, 0.8472, 0.4549], ["Si", 0.0398, 0.1364, 0.3717], ["Ge", 0.5376, 0.0347, 0.6284], ["O", 0.0967, 0.1864, 0.4774], ["O", 0.4127, 0.5239, 0.8534], ["O", 0.4996, 0.8161, 0.9029], ["O", 0.4368, 0.6418, 0.5058], ["Si", 0.017, 0.9065, 0.7116], ["Ge", 0.096, 0.7958, 0.9844], ["O", 0.0223, 0.0085, 0.3835], ["O", 0.9991, 0.2117, 0.7302], ["O", 0.4774, 0.0437, 0.0791], ["O", 0.7233, 0.1759, 0.4166], ["O", 0.2229, 0.8252, 0.933], ["O", 0.838, 0.6451, 0.0099], ["O", 0.9032, 0.0834, 0.9772], ["Ge", 0.8923, 0.527, 0.062], ["O", 0.67, 0.9244, 0.9863], ["O", 0.8279, 0.2156, 0.59], ["O", 0.2927, 0.282, 0.5358], ["O", 0.6583, 0.0985, 0.6102], ["O", 0.2184, 0.5662, 0.1001], ["O", 0.9236, 0.1887, 0.3562], ["O", 0.3576, 0.904, 0.7637], ["O", 0.7908, 0.0435, 0.2717], ["Si", 0.7188, 0.9367, 0.2757], ["Ge", 0.4133, 0.5688, 0.7217], ["O", 0.6024, 0.5699, 0.2445], ["O", 0.2509, 0.1788, 0.0952], ["Si", 0.7831, 0.6291, 0.8927], ["O", 0.3909, 0.4217, 0.1992], ["Ge", 0.4748, 0.8281, 0.7665], ["O", 0.7333, 0.5088, 0.8831], ["O", 0.0966, 0.0816, 0.8902], ["O", 0.989, 0.7816, 0.7095], ["O", 0.7836, 0.1514, 0.803], ["O", 0.5142, 0.7481, 0.3142], ["O", 0.4429, 0.6038, 0.13], ["O", 0.3072, 0.6597, 0.335], ["O", 0.0201, 0.9115, 0.9899], ["O", 0.7671, 0.4343, 0.3311], ["Ge", 0.2796, 0.4453, 0.123], ["Ge", 0.1819, 0.6211, 0.6543], ["Ge", 0.3141, 0.3563, 0.4195], ["Ge", 0.6914, 0.5485, 0.3515], ["O", 0.1641, 0.2794, 0.8792], ["O", 0.1746, 0.3645, 0.1668], ["O", 0.9401, 0.4612, 0.9471], ["Ge", 0.2614, 0.2388, 0.9703], ["Si", 0.9914, 0.6752, 0.7822], ["O", 0.7855, 0.4556, 0.1129], ["Ge", 0.8001, 0.7848, 0.3642], ["O", 0.78, 0.2431, 0.2162], ["Ge", 0.4708, 0.9594, 0.1913], ["O", 0.4971, 0.4868, 0.646], ["O", 0.2033, 0.1489, 0.6858], ["O", 0.0116, 0.9548, 0.5945], ["Ge", 0.5186, 0.4804, 0.1606], ["Si", 0.7561, 0.1254, 0.5317], ["O", 0.4515, 0.1289, 0.6902], ["Ge", 0.1169, 0.1784, 0.7913], ["O", 0.2168, 0.4548, 0.4], ["O", 0.3242, 0.372, 0.9956], ["O", 0.1591, 0.6442, 0.5191], ["O", 0.4637, 0.6985, 0.7172], ["O", 0.2696, 0.0508, 0.487], ["O", 0.139, 0.9271, 0.7476], ["O", 0.9131, 0.8177, 0.4402], ["Ge", 0.5022, 0.72, 0.1744], ["O", 0.548, 0.0739, 0.869], ["O", 0.3022, 0.2561, 0.3208], ["O", 0.2879, 0.5322, 0.6676], ["Ge", 0.7932, 0.1615, 0.9427], ["O", 0.9442, 0.9681, 0.7998], ["Ge", 0.2163, 0.1652, 0.5471], ["Ge", 0.6204, 0.7954, 0.9692], ["O", 0.1088, 0.1588, 0.264], ["O", 0.3922, 0.0105, 0.2948], ["O", 0.7847, 0.6494, 0.3721], ["Si", 0.9893, 0.0112, 0.9144], ["O", 0.5586, 0.9092, 0.6891], ["O", 0.5388, 0.4466, 0.021], ["O", 0.4944, 0.0218, 0.4968], ["O", 0.0978, 0.7482, 0.1137], ["Ge", 0.8283, 0.4053, 0.8833]]}, "structure_after_r2scan": {"lattice_angstrom": [[12.924, -0.031, 0.318], [-0.031, 12.474, -0.042], [0.318, -0.042, 12.286]], "sites_fractional": [["O", 0.0024, 0.5399, 0.1405], ["O", 0.0993, 0.6096, 0.3114], ["O", 0.8763, 0.6334, 0.8022], ["O", 0.4461, 0.4037, 0.4285], ["Ge", 0.4502, 0.4225, 0.9153], ["O", 0.2366, 0.7273, 0.7261], ["Ge", 0.2024, 0.5969, 0.3964], ["O", 0.8287, 0.3605, 0.7535], ["Ge", 0.1086, 0.6176, 0.1703], ["O", 0.6146, 0.739, 0.0871], ["O", 0.4791, 0.3198, 0.8226], ["O", 0.7045, 0.7235, 0.8764], ["Ge", 0.9375, 0.9395, 0.4738], ["O", 0.0675, 0.5801, 0.7303], ["Ge", 0.5902, 0.0466, 0.9929], ["O", 0.7968, 0.8438, 0.2188], ["Ge", 0.8662, 0.2276, 0.7299], ["Ge", 0.4611, 0.1799, 0.8179], ["Ge", 0.3846, 0.9857, 0.4388], ["Ge", 0.2333, 0.8503, 0.7925], ["O", 0.3442, 0.1575, 0.8905], ["O", 0.5995, 0.3599, 0.188], ["Si", 0.8108, 0.1644, 0.3153], ["Ge", 0.7302, 0.3703, 0.2128], ["O", 0.4295, 0.833, 0.143], ["Ge", 0.4876, 0.5152, 0.5029], ["O", 0.6903, 0.1238, 0.0416], ["O", 0.6087, 0.9568, 0.2131], ["Ge", 0.3969, 0.7307, 0.4016], ["O", 0.7944, 0.2981, 0.9779], ["O", 0.6089, 0.5653, 0.4668], ["Ge", 0.2165, 0.2372, 0.2187], ["O", 0.6962, 0.878, 0.3881], ["O", 0.0391, 0.695, 0.9127], ["O", 0.8236, 0.0079, 0.5041], ["O", 0.3679, 0.8494, 0.4722], ["Si", 0.0421, 0.1293, 0.3695], ["Ge", 0.5427, 0.037, 0.6242], ["O", 0.0953, 0.1775, 0.4775], ["O", 0.4172, 0.542, 0.8565], ["O", 0.4981, 0.7973, 0.8939], ["O", 0.4001, 0.6227, 0.4926], ["Si", 0.0215, 0.9036, 0.7129], ["Ge", 0.0895, 0.7973, 0.993], ["O", 0.0241, 0.0006, 0.3798], ["O", 0.9967, 0.2314, 0.7587], ["O", 0.4782, 0.0434, 0.0783], ["O", 0.7372, 0.1799, 0.4257], ["O", 0.2099, 0.8337, 0.9327], ["O", 0.8389, 0.6464, 0.0161], ["O", 0.9046, 0.0874, 0.9889], ["Ge", 0.8973, 0.5292, 0.0622], ["O", 0.6566, 0.9283, 0.9607], ["O", 0.8471, 0.1951, 0.5971], ["O", 0.2798, 0.2881, 0.5366], ["O", 0.6644, 0.0958, 0.6148], ["O", 0.2264, 0.5694, 0.1078], ["O", 0.9297, 0.1801, 0.3505], ["O", 0.3553, 0.9056, 0.7692], ["O", 0.7855, 0.0463, 0.2687], ["Si", 0.7169, 0.9379, 0.2682], ["Ge", 0.4072, 0.5745, 0.7192], ["O", 0.599, 0.5685, 0.233], ["O", 0.2611, 0.1807, 0.0937], ["Si", 0.7858, 0.6304, 0.8989], ["O", 0.3961, 0.4172, 0.1984], ["Ge", 0.4681, 0.8276, 0.7609], ["O", 0.7335, 0.5109, 0.893], ["O", 0.0949, 0.0808, 0.8973], ["O", 0.0013, 0.7768, 0.7195], ["O", 0.7909, 0.1419, 0.8144], ["O", 0.5065, 0.7411, 0.3138], ["O", 0.4465, 0.5975, 0.1219], ["O", 0.2896, 0.6872, 0.3312], ["O", 0.0123, 0.9111, 0.0018], ["O", 0.7386, 0.4299, 0.3425], ["Ge", 0.2872, 0.4489, 0.1289], ["Ge", 0.1836, 0.6167, 0.6621], ["Ge", 0.3194, 0.3553, 0.4165], ["Ge", 0.6802, 0.5549, 0.3438], ["O", 0.1679, 0.2811, 0.8861], ["O", 0.1837, 0.366, 0.1739], ["O", 0.9348, 0.4568, 0.9426], ["Ge", 0.2672, 0.2446, 0.9685], ["Si", 0.9953, 0.6699, 0.7931], ["O", 0.7946, 0.4638, 0.1292], ["Ge", 0.7974, 0.7853, 0.3511], ["O", 0.7901, 0.2474, 0.2192], ["Ge", 0.4758, 0.9556, 0.1899], ["O", 0.489, 0.4891, 0.6416], ["O", 0.1911, 0.1501, 0.6866], ["O", 0.0021, 0.9444, 0.5933], ["Ge", 0.522, 0.4738, 0.1526], ["Si", 0.7654, 0.1187, 0.5365], ["O", 0.4571, 0.1318, 0.6855], ["Ge", 0.1126, 0.183, 0.8009], ["O", 0.2363, 0.461, 0.3893], ["O", 0.3262, 0.3799, 0.9924], ["O", 0.1585, 0.6378, 0.5261], ["O", 0.455, 0.7042, 0.695], ["O", 0.2758, 0.0525, 0.4934], ["O", 0.1421, 0.9292, 0.7339], ["O", 0.9067, 0.8116, 0.4268], ["Ge", 0.5017, 0.7145, 0.1701], ["O", 0.5596, 0.1058, 0.8702], ["O", 0.3048, 0.2501, 0.3212], ["O", 0.2849, 0.5279, 0.68], ["Ge", 0.7952, 0.16, 0.9563], ["O", 0.9518, 0.9672, 0.8066], ["Ge", 0.2113, 0.1664, 0.5458], ["Ge", 0.6157, 0.7955, 0.9582], ["O", 0.1157, 0.1548, 0.2618], ["O", 0.3967, 0.0058, 0.2977], ["O", 0.78, 0.6488, 0.3496], ["Si", 0.989, 0.0117, 0.9245], ["O", 0.5548, 0.912, 0.6877], ["O", 0.5403, 0.4375, 0.0102], ["O", 0.5006, 0.0273, 0.4918], ["O", 0.0992, 0.7488, 0.1239], ["Ge", 0.8215, 0.4041, 0.8881]]}, "run_times": ["r²SCAN and HSE06 on the channel's crystal in our DFT code (4 atoms): 11 s on 16 vCPUs (Intel Xeon).", "melt, quench and vibrations of the glass with PET-MAD, 6 runs (120 atoms): 2,340 to 3,196 s each on 4 vCPUs (AMD EPYC).", "r²SCAN relaxation of the glass in our DFT code, 6 runs (120 atoms): 107 to 389 s each on 16 vCPUs (AMD EPYC, Intel Xeon).", "levels of the glass in our DFT code, once with HSE06 and twice with dielectric-dependent PBE0, 6 runs (120 atoms): 426 to 855 s each on 16 vCPUs (AMD EPYC, Intel Xeon).", "melt and quench of the insulator on the channel with PET-MAD, 10 runs (297 atoms): 1,102 to 2,751 s each on 16 vCPUs (AMD EPYC).", "r²SCAN relaxation of the stack in our DFT code, 10 runs (387 atoms): 268 to 694 s each on 16 vCPUs (AMD EPYC, Intel Xeon)."]}